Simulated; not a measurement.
{"series": "the reactions of one O vacancy (at O189, a vacancy of O) in a stack of amorphous HfO₂ on amorphous SiO₂, by the reagent", "what_changes": "the reagent", "about": "These values are gathered from the members' own records, and the series may have further members that aren't given here. A pair of members is compared in the methods that have both. The methods disagree on it if two put it in opposite orders, each by more than any stated margin, and it's otherwise too close to tell if one is within that margin. Signs are counted likewise. A percentage is null where the mean size is within the margin. Agreement between methods doesn't show that they're right.", "quantities": [{"quantity": "the barrier from the start, in eV", "methods_and_checks": [{"for": ["H that leaves", "a proton that strips its H"], "about": "Plane-wave PAW DFT, with waves that fade out about a cutoff of 510 eV and end at 561, the one k-point (¼, ¼, ¼) and 0.01 eV of Gaussian smearing. A learned potential proposed each route, and r²SCAN and HSE06 each relaxed its ends and its elastic band, unless a member's note says otherwise. The other hybrids are single points on HSE06's path, and the other functionals on r²SCAN's. Each member has its own lowest route, so the partner atoms can differ, as well as what the series changes. A route has a start and an end. Each is this route's own local minimum, with the reactants or the products side by side, and their lowest form can lie well under it. Against 10 measured activation energies of H₂'s reaction with dangling bonds and of the H's loss, with zero-point terms, HSE06 was 0.35 eV off on average (16% of their size). That missed our marks, but beat predicting no change between like cases. The others' mean misses were: HISS 0.36 eV (17%), r²SCAN 0.39 eV (18%). At the Si and Ge of a channel, its barriers counted from H₂ in the gas were on average 0.33 eV too low (21%), and its energies to free an H atom 0.48 eV too high (18%). Some of the measured barriers count from H₂ dissolved in the oxide, which could move that first error by 0.1 eV (6%) either way. Those are all in Si, SiGe, SiC or SiO₂, and no other material's, passivant's or step's energy was checked."}, {"for": ["H₂"], "about": "Plane-wave PAW DFT, with waves that fade out about a cutoff of 510 eV and end at 561, the one k-point (¼, ¼, ¼) and 0.01 eV of Gaussian smearing. A learned potential proposed each route, and r²SCAN and HSE06 each relaxed its ends and its elastic band, unless a member's note says otherwise. The other hybrids are single points on HSE06's path, and the other functionals on r²SCAN's. Each member has its own lowest route, so the partner atoms can differ, as well as what the series changes. A route has a start and an end. Each is this route's own local minimum, with the reactants or the products side by side, and their lowest form can lie well under it. A site alone was relaxed once from the clean stack's structure, with no search for lower forms. Against 10 measured activation energies of H₂'s reaction with dangling bonds and of the H's loss, with zero-point terms, HSE06 was 0.35 eV off on average (16% of their size). That missed our marks, but beat predicting no change between like cases. The others' mean misses were: HISS 0.36 eV (17%), r²SCAN 0.39 eV (18%). At the Si and Ge of a channel, its barriers counted from H₂ in the gas were on average 0.33 eV too low (21%), and its energies to free an H atom 0.48 eV too high (18%). Some of the measured barriers count from H₂ dissolved in the oxide, which could move that first error by 0.1 eV (6%) either way. Those are all in Si, SiGe, SiC or SiO₂, and no other material's, passivant's or step's energy was checked."}], "members": [{"member": "H that leaves", "note": "The step is H in the O vacancy → the vacancy + H on a nearby anion, in a cell of charge +1. In r²SCAN another route's end, with the products placed otherwise, lies 0.19 eV under this one's, so the barrier from there is that much higher.", "HSE06": 2.84, "HISS": 3.06, "r²SCAN": 2.85}, {"member": "H₂", "note": "The step is the O vacancy + H₂ → 2 H on its cations.", "HSE06": 0.1, "HISS": 0.14, "r²SCAN": 0.07, "r²SCAN+rVV10": 0.07, "RPBE": 0.06}, {"member": "a proton that strips its H", "note": "The step is H in the O vacancy + H on a nearby anion → the vacancy + H₂, in a cell of charge +2. In r²SCAN another route's end, with the products placed otherwise, lies 0.08 eV under this one's, so the barrier from there is that much higher. The two paths differ in whether Hf37–H226 changes, so some of the functionals' spread may come from that.", "HSE06": 1.05, "HISS": 1.17, "r²SCAN": 0.94}], "agreement": {"margin": 0.05, "all methods": {"on_each_member's_sign": {"agree": 3, "disagree": 0}, "on_each_pair's_order": {"agree": 3, "disagree": 0}}, "HISS against HSE06": {"on_each_member's_sign": {"agree": 3, "disagree": 0}, "on_each_pair's_order": {"agree": 3, "disagree": 0}, "mean_difference": 0.127, "mean_absolute_difference_as_percent_of_the_mean_size": 9.5, "mean_absolute_difference_in_changes_between_members_as_percent_of_their_mean_size": 6.6}, "r²SCAN against HSE06": {"on_each_member's_sign": {"agree": 3, "disagree": 0}, "on_each_pair's_order": {"agree": 3, "disagree": 0}, "mean_difference": -0.0433, "mean_absolute_difference_as_percent_of_the_mean_size": 3.8, "mean_absolute_difference_in_changes_between_members_as_percent_of_their_mean_size": 4.4}}}, {"quantity": "the reverse barrier, in eV", "methods_and_checks": [{"for": ["H that leaves", "a proton that strips its H"], "about": "Plane-wave PAW DFT, with waves that fade out about a cutoff of 510 eV and end at 561, the one k-point (¼, ¼, ¼) and 0.01 eV of Gaussian smearing. A learned potential proposed each route, and r²SCAN and HSE06 each relaxed its ends and its elastic band, unless a member's note says otherwise. The other hybrids are single points on HSE06's path, and the other functionals on r²SCAN's. Each member has its own lowest route, so the partner atoms can differ, as well as what the series changes. A route has a start and an end. Each is this route's own local minimum, with the reactants or the products side by side, and their lowest form can lie well under it. Against 10 measured activation energies of H₂'s reaction with dangling bonds and of the H's loss, with zero-point terms, HSE06 was 0.35 eV off on average (16% of their size). That missed our marks, but beat predicting no change between like cases. The others' mean misses were: HISS 0.36 eV (17%), r²SCAN 0.39 eV (18%). At the Si and Ge of a channel, its barriers counted from H₂ in the gas were on average 0.33 eV too low (21%), and its energies to free an H atom 0.48 eV too high (18%). Some of the measured barriers count from H₂ dissolved in the oxide, which could move that first error by 0.1 eV (6%) either way. Those are all in Si, SiGe, SiC or SiO₂, and no other material's, passivant's or step's energy was checked."}, {"for": ["H₂"], "about": "Plane-wave PAW DFT, with waves that fade out about a cutoff of 510 eV and end at 561, the one k-point (¼, ¼, ¼) and 0.01 eV of Gaussian smearing. A learned potential proposed each route, and r²SCAN and HSE06 each relaxed its ends and its elastic band, unless a member's note says otherwise. The other hybrids are single points on HSE06's path, and the other functionals on r²SCAN's. Each member has its own lowest route, so the partner atoms can differ, as well as what the series changes. A route has a start and an end. Each is this route's own local minimum, with the reactants or the products side by side, and their lowest form can lie well under it. A site alone was relaxed once from the clean stack's structure, with no search for lower forms. Against 10 measured activation energies of H₂'s reaction with dangling bonds and of the H's loss, with zero-point terms, HSE06 was 0.35 eV off on average (16% of their size). That missed our marks, but beat predicting no change between like cases. The others' mean misses were: HISS 0.36 eV (17%), r²SCAN 0.39 eV (18%). At the Si and Ge of a channel, its barriers counted from H₂ in the gas were on average 0.33 eV too low (21%), and its energies to free an H atom 0.48 eV too high (18%). Some of the measured barriers count from H₂ dissolved in the oxide, which could move that first error by 0.1 eV (6%) either way. Those are all in Si, SiGe, SiC or SiO₂, and no other material's, passivant's or step's energy was checked."}], "members": [{"member": "H that leaves", "note": "The step is H in the O vacancy → the vacancy + H on a nearby anion, in a cell of charge +1. In r²SCAN another route's end, with the products placed otherwise, lies 0.19 eV under this one's, so the barrier from there is that much higher.", "HSE06": 0.12, "HISS": 0.2, "r²SCAN": 0.05}, {"member": "H₂", "note": "The step is the O vacancy + H₂ → 2 H on its cations.", "HSE06": 2.29, "HISS": 2.43, "r²SCAN": 2.27, "r²SCAN+rVV10": 2.26, "RPBE": 2.09}, {"member": "a proton that strips its H", "note": "The step is H in the O vacancy + H on a nearby anion → the vacancy + H₂, in a cell of charge +2. In r²SCAN another route's end, with the products placed otherwise, lies 0.08 eV under this one's, so the barrier from there is that much higher. The two paths differ in whether Hf37–H226 changes, so some of the functionals' spread may come from that.", "HSE06": 0.32, "HISS": 0.37, "r²SCAN": 0.3}], "agreement": {"margin": 0.05, "all methods": {"on_each_member's_sign": {"agree": 2, "disagree": 0, "too_close_to_tell": 1}, "on_each_pair's_order": {"agree": 3, "disagree": 0}}, "HISS against HSE06": {"on_each_member's_sign": {"agree": 3, "disagree": 0}, "on_each_pair's_order": {"agree": 3, "disagree": 0}, "mean_difference": 0.09, "mean_absolute_difference_as_percent_of_the_mean_size": 9.9, "mean_absolute_difference_in_changes_between_members_as_percent_of_their_mean_size": 4.1}, "r²SCAN against HSE06": {"on_each_member's_sign": {"agree": 2, "disagree": 0, "too_close_to_tell": 1}, "on_each_pair's_order": {"agree": 3, "disagree": 0}, "mean_difference": -0.0367, "mean_absolute_difference_as_percent_of_the_mean_size": 4.0, "mean_absolute_difference_in_changes_between_members_as_percent_of_their_mean_size": 2.3}}}, {"quantity": "the reaction energy, in eV", "methods_and_checks": [{"for": ["H that leaves", "a proton that strips its H"], "about": "Plane-wave PAW DFT, with waves that fade out about a cutoff of 510 eV and end at 561, the one k-point (¼, ¼, ¼) and 0.01 eV of Gaussian smearing. A learned potential proposed each route, and r²SCAN and HSE06 each relaxed its ends and its elastic band, unless a member's note says otherwise. The other hybrids are single points on HSE06's path, and the other functionals on r²SCAN's. Each member has its own lowest route, so the partner atoms can differ, as well as what the series changes. A route has a start and an end. Each is this route's own local minimum, with the reactants or the products side by side, and their lowest form can lie well under it. Against 10 measured activation energies of H₂'s reaction with dangling bonds and of the H's loss, with zero-point terms, HSE06 was 0.35 eV off on average (16% of their size). That missed our marks, but beat predicting no change between like cases. The others' mean misses were: HISS 0.36 eV (17%), r²SCAN 0.39 eV (18%). At the Si and Ge of a channel, its barriers counted from H₂ in the gas were on average 0.33 eV too low (21%), and its energies to free an H atom 0.48 eV too high (18%). Some of the measured barriers count from H₂ dissolved in the oxide, which could move that first error by 0.1 eV (6%) either way. Those are all in Si, SiGe, SiC or SiO₂, and no other material's, passivant's or step's energy was checked."}, {"for": ["H₂"], "about": "Plane-wave PAW DFT, with waves that fade out about a cutoff of 510 eV and end at 561, the one k-point (¼, ¼, ¼) and 0.01 eV of Gaussian smearing. A learned potential proposed each route, and r²SCAN and HSE06 each relaxed its ends and its elastic band, unless a member's note says otherwise. The other hybrids are single points on HSE06's path, and the other functionals on r²SCAN's. Each member has its own lowest route, so the partner atoms can differ, as well as what the series changes. A route has a start and an end. Each is this route's own local minimum, with the reactants or the products side by side, and their lowest form can lie well under it. A site alone was relaxed once from the clean stack's structure, with no search for lower forms. Against 10 measured activation energies of H₂'s reaction with dangling bonds and of the H's loss, with zero-point terms, HSE06 was 0.35 eV off on average (16% of their size). That missed our marks, but beat predicting no change between like cases. The others' mean misses were: HISS 0.36 eV (17%), r²SCAN 0.39 eV (18%). At the Si and Ge of a channel, its barriers counted from H₂ in the gas were on average 0.33 eV too low (21%), and its energies to free an H atom 0.48 eV too high (18%). Some of the measured barriers count from H₂ dissolved in the oxide, which could move that first error by 0.1 eV (6%) either way. Those are all in Si, SiGe, SiC or SiO₂, and no other material's, passivant's or step's energy was checked."}], "members": [{"member": "H that leaves", "note": "The step is H in the O vacancy → the vacancy + H on a nearby anion, in a cell of charge +1. In r²SCAN another route's end, with the products placed otherwise, lies 0.19 eV under this one's, so the barrier from there is that much higher.", "HSE06": 2.73, "HISS": 2.87, "r²SCAN": 2.8}, {"member": "H₂", "note": "The step is the O vacancy + H₂ → 2 H on its cations.", "HSE06": -2.19, "HISS": -2.29, "r²SCAN": -2.19, "r²SCAN+rVV10": -2.19, "RPBE": -2.03}, {"member": "a proton that strips its H", "note": "The step is H in the O vacancy + H on a nearby anion → the vacancy + H₂, in a cell of charge +2. In r²SCAN another route's end, with the products placed otherwise, lies 0.08 eV under this one's, so the barrier from there is that much higher. The two paths differ in whether Hf37–H226 changes, so some of the functionals' spread may come from that.", "HSE06": 0.74, "HISS": 0.81, "r²SCAN": 0.64}], "agreement": {"margin": 0.05, "all methods": {"on_each_member's_sign": {"agree": 3, "disagree": 0}, "on_each_pair's_order": {"agree": 3, "disagree": 0}}, "HISS against HSE06": {"on_each_member's_sign": {"agree": 3, "disagree": 0}, "on_each_pair's_order": {"agree": 3, "disagree": 0}, "mean_difference": 0.0367, "mean_absolute_difference_as_percent_of_the_mean_size": 5.5, "mean_absolute_difference_in_changes_between_members_as_percent_of_their_mean_size": 4.9}, "r²SCAN against HSE06": {"on_each_member's_sign": {"agree": 3, "disagree": 0}, "on_each_pair's_order": {"agree": 3, "disagree": 0}, "mean_difference": -0.01, "mean_absolute_difference_as_percent_of_the_mean_size": 3.0, "mean_absolute_difference_in_changes_between_members_as_percent_of_their_mean_size": 3.5}}}]}